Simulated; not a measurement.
{"layers_of": "NiCp", "formula": "NiC5H5", "series": "Only the coverage changes.", "abbreviations": {"Cp": "cyclopentadienyl, C5H5"}, "face": "Ni(111)", "about": "Part of a network of reactions for the thermal atomic layer deposition of Ni on itself. The slab was cut from the crystal at rev-vdW-DF2's lattice (a = 3.497 Å), and is 6.1 Å thick, with its lowest 50% of atoms held. It's a magnet in rev-vdW-DF2, with up to 0.7 μB on an atom, and the learned potentials that proposed its structures take no spin. In rev-vdW-DF2's tests of this slab with Cl, CO and an adatom, a finer k-mesh than the energies' moved an energy of adsorption by up to 0.01 eV (0.8%), a wider cell (where the site was the same) by 0.007 eV (0.4%), and more held layers by 0.01 eV (0.6%), where the percentages are of those energies' mean size. r²SCAN+rVV10 makes the clean slab a stronger magnet than rev-vdW-DF2 does (0.81 μB an atom against 0.65), and can stand apart on it: counted from CH₄ and H₂, it puts a C atom 0.48 eV higher, against at most 0.13 on the pure metals without spin.", "method": "Plane-wave PAW DFT in our DFT code. rev-vdW-DF2 made the structures and vibrations, from starts that learned potentials proposed, and r²SCAN+rVV10, optB88-vdW and RPBE are single points on those structures. optB88-vdW is close kin to rev-vdW-DF2, so their agreement shows little. RPBE has no dispersion, so it binds large fragments too weakly, to the slab and to each other. A star marks what is adsorbed. Energies are electronic, with no zero-point energy unless they say so. PET-MAD ran with D3 dispersion. The slab is Ni64, with its lowest 32 atoms held, in a cell of 0.85 nm² by 25 Å, with a dipole correction. Its k-mesh is 2×2 shifted for structures and 3×3 shifted for energies, which are extrapolated from a Gaussian smearing of 0.2 eV. Each energy had a search for lower electronic states. rev-vdW-DF2's also tested for a magnet, and the other methods have spin only where it found one. Each layer is the lowest that was found with every copy whole and touching the slab, and with no atom of the slab over about 1.8 Å from its site. It has to repeat with the cell, so an order that doesn't fit is missed. Copies may not come within bonding distance, of about 1.25 single bonds, except by metal, Si or B atoms, or as bare P. Nothing here tests a layer against breaking up, or against a compound of the film. The cell holds only a few copies, and some counts can't pack evenly in it. So where the binding jumps, and by how much, depends on the cell as well as on the ligand. ", "known_errors": ["Against 9 binding energies of H, O and small molecules on Ru, Rh and Ir, derived from measurements, the mean absolute error was 0.33 eV (29% of the mean size) in rev-vdW-DF2, 0.49 (43%) in r²SCAN+rVV10, 0.33 (29%) in optB88-vdW and 0.29 (25%) in RPBE. In rev-vdW-DF2, all of them were too strong. RPBE's error is mostly that of NH₃ and two alkanes, which it binds too weakly or not at all. In rev-vdW-DF2, 7 differences between them of over 0.2 eV (0.61 on average) were 25% off, and 100% had the right sign. So rev-vdW-DF2 missed our pass mark (0.2 eV and 25%, with differences under 50% off and 85% right in sign). Trends between faces are barely tested. No measured case had a halogen, a precursor or a large ligand, or was on Mo or a compound.", "Against the 7 densest layers seen in vacuum on Ru and Rh, the mean absolute error was 0.10 of a layer (17% of the mean size) in rev-vdW-DF2, 0.14 (23%) in r²SCAN+rVV10, 0.10 (17%) in optB88-vdW and 0.08 (14%) in RPBE. Ours end where one more molecule binds by under 30 kT, partly at assumed temperatures, and Cl's and Br's were 56% and 31% too dense in rev-vdW-DF2, though slow sticking may limit the measured ones. Against 2 measured falls of binding with coverage on Ru, the mean absolute error was 0.18 eV (41% of the mean size) in rev-vdW-DF2, 0.15 (34%) in r²SCAN+rVV10, 0.18 (40%) in optB88-vdW and 0.07 (16%) in RPBE. So rev-vdW-DF2 met our pass mark (20% in the layers, and 0.2 eV and 50% in the falls). No measured case was of a large ligand, or on Mo or a compound.", "For 42 random fragments and faces, a search twice as long from another seed differed by 0.010 eV a copy on average over 216 counts (4% of their mean change with coverage), and 0.24 at worst, where no atom of the slab had moved by over 0.8 Å. Where one had, it was 0.037 eV a copy on average over 69 counts (11% of their mean change with coverage), and 0.23 at worst.", "In 54 random cases with no spin in the narrower cells, VASP's r²SCAN+rVV10 gave the changes in a copy's mean energy with coverage within 0.011 eV of this program's on average (2.4% of their mean size), and 0.05 eV at worst."], "search": "At each count the learned potential PET-MAD began 64 to 96 relaxations, of ordered and random arrangements and of changes to the lowest. Another learned potential also ranked the lowest, with short anneals. DFT relaxed up to 5 of each count, and a lower one may exist.", "reaction": "Ni(solid) + 5 CH4(g) → Ni(Cp)* + 7.5 H2(g)", "how_to_read": "A further copy's energy is the mean for those added since the row before. Structures have z from the clean slab's highest atom, and leave out H. Distances between copies leave out H.", "clean_face_in_rev-vdW-DF2": {"sides_Å": [[9.89, 0.0], [-4.95, 8.57]], "repeats_of_its_smallest_cell": 16, "work_function_eV": 5.33, "highest_atoms_Å": "Ni 1.24 0.71 -2.00; Ni 0.00 2.85 -2.00; Ni -1.23 5.00 -2.00; Ni -2.47 7.14 -2.00; Ni 3.71 0.71 -2.00; Ni 2.48 2.85 -2.00; Ni 1.24 4.99 -2.00; Ni 0.00 7.14 -2.00; Ni 6.18 0.71 -2.00; Ni 4.95 2.85 -2.00; Ni 3.71 4.99 -2.00; Ni 2.48 7.14 -2.00; Ni 8.66 0.71 -2.00; Ni 7.42 2.85 -2.00; Ni 6.18 4.99 -2.00; Ni 4.95 7.14 -2.00; Ni 0.00 0.00 0.00; Ni -1.23 2.14 0.00; Ni -2.47 4.28 0.00; Ni -3.71 6.42 0.00; Ni 2.47 0.00 0.00; Ni 1.24 2.14 0.00; Ni 0.00 4.28 0.00; Ni -1.23 6.42 0.00; Ni 4.95 0.00 0.00; Ni 3.71 2.14 0.00; Ni 2.47 4.28 0.00; Ni 1.24 6.42 0.00; Ni 7.42 0.00 0.00; Ni 6.18 2.14 0.00; Ni 4.95 4.28 0.00; Ni 3.71 6.42 0.00"}, "layers": [{"copies": 1, "per_nm²": 1.2, "each_further_copy_eV": {"rev-vdW-DF2": 5.2, "r²SCAN+rVV10": 5.86, "optB88-vdW": 5.14, "RPBE": 6.37, "range": "1.23 eV, 22% of their mean size (0.72 eV without RPBE)", "signs": "agree"}, "in_rev-vdW-DF2": {"copies_by_their_bonds": {"Ni to 3 Ni": 1}, "bonds_to_the_slab_Å": {"Ni–Ni": "2.32 to 2.33"}, "mean_bader_charge_e": 0.16, "work_function_eV": 4.56, "moment_of_the_cell_μB": {"clean": 41.45, "with_it": 41.65}, "largest_move_of_a_slab_atom_Å": 0.03, "structure_Å": "Ni 1.26 7.84 1.82; C 2.26 7.15 3.53; C 2.23 8.58 3.52; C 0.86 9.00 3.52; C 0.04 7.83 3.53; C 0.91 6.68 3.53"}}, {"copies": 2, "per_nm²": 2.4, "each_further_copy_eV": {"rev-vdW-DF2": 5.26, "r²SCAN+rVV10": 5.79, "optB88-vdW": 5.26, "RPBE": 7.32, "range": "2.06 eV, 35% of their mean size (0.53 eV without RPBE)", "signs": "agree"}, "mean_of_all_copies_eV": {"rev-vdW-DF2": 5.23, "r²SCAN+rVV10": 5.83, "optB88-vdW": 5.2, "RPBE": 6.85}, "in_rev-vdW-DF2": {"copies_by_their_bonds": {"C to 1 Ni (×2); C to 3 Ni; Ni to 3 Ni": 1, "Ni to 3 Ni": 1}, "bonds_to_the_slab_Å": {"C–Ni": "2.04 to 2.34", "Ni–Ni": "2.21 to 2.54"}, "to_the_nearest_other_copy_Å": "2.46", "contacts_of_bonding_length_between_copies": {"Ni–Ni": 1}, "mean_bader_charge_e": -0.11, "work_function_eV": 4.04, "moment_of_the_cell_μB": {"clean": 41.45, "with_it": 41.51}, "largest_move_of_a_slab_atom_Å": 0.15, "structure_Å": "Ni 4.04 0.35 1.82; C 6.26 2.38 2.16; C 5.33 1.50 2.87; C 5.87 0.18 2.85; C 7.16 0.20 2.16; C 7.44 1.60 1.81; Ni -2.71 7.24 1.94; C -4.22 6.59 3.29; C -4.01 8.00 3.43; C -2.66 8.21 3.83; C -2.03 6.93 3.94; C -2.99 5.93 3.61"}}, {"copies": 3, "per_nm²": 3.5, "each_further_copy_eV": {"rev-vdW-DF2": 5.18, "r²SCAN+rVV10": 5.76, "optB88-vdW": 5.19, "RPBE": 7.48, "range": "2.30 eV, 39% of their mean size (0.58 eV without RPBE)", "signs": "agree"}, "mean_of_all_copies_eV": {"rev-vdW-DF2": 5.21, "r²SCAN+rVV10": 5.8, "optB88-vdW": 5.2, "RPBE": 7.06}, "in_rev-vdW-DF2": {"copies_by_their_bonds": {"C to 1 Ni (×2); C to 3 Ni; Ni to 3 Ni": 2, "Ni to 3 Ni": 1}, "bonds_to_the_slab_Å": {"C–Ni": "2.04 to 2.29", "Ni–Ni": "2.22 to 2.72"}, "to_the_nearest_other_copy_Å": "2.47 to 2.51", "contacts_of_bonding_length_between_copies": {"Ni–Ni": 3}, "mean_bader_charge_e": -0.22, "work_function_eV": 3.8, "moment_of_the_cell_μB": {"clean": 41.45, "with_it": 41.18}, "largest_move_of_a_slab_atom_Å": 0.16, "structure_Å": "Ni 4.60 -0.87 1.86; C 6.13 1.89 2.16; C 5.40 0.82 2.85; C 6.24 -0.34 2.90; C 7.49 -0.04 2.19; C 7.46 1.38 1.83; Ni -0.21 5.19 1.85; C 2.55 2.86 1.82; C 1.21 2.38 2.17; C 0.52 3.48 2.86; C 1.40 4.61 2.91; C 2.62 4.26 2.19; Ni -2.43 6.25 2.03; C -2.52 7.50 3.80; C -1.72 6.34 4.09; C -2.53 5.18 3.89; C -3.83 5.61 3.49; C -3.82 7.04 3.43"}}, {"copies": 4, "per_nm²": 4.7, "each_further_copy_eV": {"rev-vdW-DF2": 6.67, "r²SCAN+rVV10": 7.21, "optB88-vdW": 6.57, "RPBE": 8.73, "range": "2.16 eV, 30% of their mean size (0.64 eV without RPBE)", "signs": "agree"}, "mean_of_all_copies_eV": {"rev-vdW-DF2": 5.58, "r²SCAN+rVV10": 6.15, "optB88-vdW": 5.54, "RPBE": 7.48}, "in_rev-vdW-DF2": {"copies_by_their_bonds": {"Ni to 3 Ni": 2, "C to 1 Ni (×2); C to 2 Ni; H to 1 Ni; Ni to 4 Ni": 1, "C to 1 Ni; C to 2 Ni; H to 1 Ni; Ni to 3 Ni": 1}, "bonds_to_the_slab_Å": {"C–Ni": "1.99 to 2.16", "H–Ni": "1.80 to 1.82", "Ni–Ni": "2.33 to 2.74"}, "to_the_nearest_other_copy_Å": "1.99 to 2.49", "contacts_of_bonding_length_between_copies": {"Ni–Ni": 4, "C–Ni": 1}, "mean_bader_charge_e": -0.14, "work_function_eV": 4.22, "moment_of_the_cell_μB": {"clean": 41.45, "with_it": 42.03}, "largest_move_of_a_slab_atom_Å": 0.28, "structure_Å": "Ni -3.19 5.39 1.92; C -2.35 8.37 2.00; C -3.00 7.36 2.82; C -2.05 6.37 3.18; C -0.86 6.59 2.39; C -0.98 7.89 1.75; Ni 3.52 9.22 2.03; C 1.70 8.26 4.36; C 2.71 8.12 5.33; C 3.88 7.63 4.70; C 3.60 7.45 3.32; C 2.23 7.84 3.10; Ni 0.15 2.65 2.10; C 1.75 2.77 3.67; C 0.86 1.73 4.03; C -0.45 2.27 4.16; C -0.36 3.67 3.88; C 1.00 3.98 3.57; Ni 7.58 2.97 1.97; C 5.71 2.37 2.51; C 6.19 3.38 3.42; C 5.43 4.60 3.22; C 4.42 4.32 2.21; C 4.56 2.93 1.76"}}], "denser_layers": "With 5 copies PET-MAD's relaxations left no such layer: a copy rose out of contact with the slab (43 starts); a copy broke up (11 starts); two copies came within bonding distance (10 starts). DFT didn't try that count. So the last row is where the search ended, and a real layer may saturate before or after it.", "whether_the_methods_agree_on_further_copies": {"margin_eV": 0.05, "on_each_member's_sign": {"agree": 4, "disagree": 0}, "on_each_pair's_order": {"agree": 3, "disagree": 3}}, "run_times": ["a search for a fragment's layers with the learned potential PET-MAD (119 atoms): 3,114 s on 16 vCPUs (AMD EPYC).", "anneals by molecular dynamics, and relaxations with a learned potential, and not DFT, 4 runs (75 to 108 atoms): 100 to 143 s each on one shared H100.", "relaxations with a learned potential, and not DFT, 4 runs (75 to 108 atoms): 2 to 3 s each on one shared H100.", "rev-vdW-DF2 relaxation of a slab in our DFT code, 19 runs (64 to 108 atoms): 78 to 1,474 s each on 16 vCPUs (AMD EPYC, Intel Xeon).", "rev-vdW-DF2 single point on a slab in our DFT code, with a search for lower electronic states, 5 runs (64 to 97 atoms): 123 to 237 s each on 16 vCPUs (AMD EPYC).", "r²SCAN+rVV10 single point on a slab in our DFT code, with a search for lower electronic states, 4 runs (64 to 97 atoms): 638 to 2,220 s each on 16 vCPUs (AMD EPYC, Intel Xeon).", "optB88-vdW single point on a slab in our DFT code, with a search for lower electronic states, 4 runs (64 to 97 atoms): 184 to 463 s each on 16 vCPUs (AMD EPYC, Intel Xeon).", "RPBE single point on a slab in our DFT code, with a search for lower electronic states, 4 runs (64 to 97 atoms): 187 to 342 s each on 16 vCPUs (AMD EPYC, Intel Xeon).", "rev-vdW-DF2 single point on a slab in our DFT code, with a search for lower electronic states (108 atoms): 163 s on 32 vCPUs (Intel Xeon).", "r²SCAN+rVV10 single point on a slab in our DFT code, with a search for lower electronic states (108 atoms): 452 s on 32 vCPUs (Intel Xeon).", "optB88-vdW single point on a slab in our DFT code, with a search for lower electronic states (108 atoms): 182 s on 32 vCPUs (Intel Xeon).", "RPBE single point on a slab in our DFT code, with a search for lower electronic states (108 atoms): 137 s on 32 vCPUs (AMD EPYC)."]}